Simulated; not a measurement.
{"material": "amorphous SiO₂/largely crystalline HfO₂ with an oxide layer of 50% Hg and 50% Sn", "family": "dipole layers between amorphous silica and largely crystalline hafnia", "design": {"dopant": "Hg", "codopant": "Sn", "share": 50}, "added_cations_1e14_per_cm2": {"Hg": 3.63, "Sn": 3.63}, "method": "Learned potentials made this structure. NEP89 quenched the two films, and PET-MAD relaxed them, and then, with every mass set to 25 u, melted the middle of the stack at 5000 K, held it at 3200 K for 4.5 ps, cooled it to 1400 K in 9 ps and then to 100 K, and relaxed it. r²SCAN at 500 eV (PAW, Γ point, dipole correction) then relaxed it for up to 12 steps, towards 0.12 eV/Å. Atoms tagged 0 stayed where the potentials put them, and those tagged 2 moved as one body. The undoped stacks' and crystalline oxides' values were calculated beforehand in the DFT code, with the same PAW files. A threshold shift is the vacuum step of a blank, which is the same stack with a layer of HfO₂, less this stack's.", "check_against_measurements": "This method missed its check: for six elements, differences between mean shifts were 0.32 V off, where 0.25 was allowed and predicting no change gives 0.44. That supports a large change's direction, and not its size. The other quantities are unchecked. No measured shift was compared for Hg. No measured shift was compared for Sn.", "limits": "There is no silicon channel, gate metal or fixed charge, and the layer was put at the interface by hand. The potentials have no explicit long-range electrostatics. PET-MAD's energies favour large dipoles more than r²SCAN's do, so it probably exaggerates differences between layers. The slab's free faces can set its gap. The melt's height is fixed by an assumed volume for each oxide, which the added thickness mostly repeats.", "note": "This is one small glass. Its step scatters from glass to glass by 0.6 to 1.2 V, depending on the layer, so only the mean of many is a prediction. A state's shares are as the DFT code divides it among the atoms, and another division would give other shares.", "zero_of_the_shifts": "The blank only adds HfO₂ to HfO₂, which should shift nothing, yet its vacuum step lies 0.26 ± 0.05 V from that of the stack with no layer, for an unknown cause. So the zero of these shifts is unsure by about that much, and those from the blank were mostly more negative than the measured ones.", "threshold_shift_of_all_cells_V": {"mean": -0.387, "standard_error": 0.074, "cells": 104, "mean_from_the_stack_with_no_layer": -0.126}, "r2SCAN": {"vacuum_step_hafnia_less_silica_eV": -1.452, "slab_gap_eV": 1.574, "highest_filled_state_shares": {"O": 0.85, "Si": 0.02, "Hf": 0.0, "Sn": 0.01, "Hg": 0.11}, "lowest_empty_state_shares": {"O": 0.54, "Si": 0.01, "Hf": 0.03, "Sn": 0.35, "Hg": 0.07}, "threshold_shift_V": 0.678, "largest_force_left_eV_per_angstrom": 0.421, "dopants": {"Hg": {"effective_coordination_number": 2.3, "oxygen_bond_angstrom": 2.059, "share_of_its_oxygens_on_Si": 0.33, "share_of_its_oxygens_on_Hf": 0.44}, "Sn": {"effective_coordination_number": 4.36, "oxygen_bond_angstrom": 1.981, "share_of_its_oxygens_on_Si": 0.47, "share_of_its_oxygens_on_Hf": 0.35}}, "Si_O_Si_bridges": 42, "oxygens_on_one_Si": 12, "O_O_bonds": 0}, "structure_from_the_learned_potentials": {"cell_angstrom": [10.5, 10.5, 29.0], "elements": "O O O O O O Si O O O O Si O Si O O O O O O Si Si O O O Si O O Si Si O O Si O O O Si Si O O O Si O Si O Si O O O O O Si Si Si O O Si Si O Si O Si O Si O O O Si O O O Si O O O Hf O O O Hf Hf Hf O O O Hf Hf O O O O O O O O O O O Hf O O Hf O Hf O Hf O O Hf Hf O O Hf O O Hf Hf Hf O O O O O Hf Hf Hf O O O O O O Hf O O O Hf Hf O O Hf Hf O O Sn Hg O O O O O O O Sn O Hg O Sn O Hg Sn O Hg O", "tags": "10001101011011010100010001101011110100110100101110011000110110110010001012112222121121221212222111111221211221212112211222212111121221121112221211111111111111111111", "positions_angstrom": [[2.294, 1.5, 18.35], [0.661, 9.747, 8.032], [6.392, 0.08, 5.768], [7.056, 6.276, 7.657], [9.387, 1.495, 11.87], [8.752, 5.73, 9.631], [3.548, 4.322, 8.279], [0.612, 1.227, 13.855], [1.014, 5.761, 5.41], [4.096, 8.063, 15.443], [5.826, 8.471, 12.685], [2.032, 4.522, 5.708], [4.592, 7.58, 10.428], [7.791, 9.054, 9.351], [0.21, 8.219, 5.914], [8.838, 2.189, 9.354], [8.786, 9.761, 6.757], [3.453, 5.448, 9.412], [6.623, 9.384, 8.182], [3.448, 2.837, 8.927], [7.683, 5.137, 8.588], [5.68, 8.565, 11.056], [4.848, 4.446, 7.31], [6.923, 8.059, 5.832], [3.56, 4.6, 5.057], [9.825, 6.817, 9.171], [4.87, 5.186, 11.563], [0.083, 6.417, 7.821], [1.556, 10.18, 9.326], [8.781, 2.547, 7.782], [8.488, 10.319, 10.056], [2.582, 6.697, 11.652], [1.33, 1.353, 15.361], [5.438, 10.092, 10.593], [0.452, 0.403, 5.654], [10.142, 3.739, 13.071], [10.4, 6.648, 6.211], [6.131, 1.59, 6.335], [0.394, 6.828, 10.332], [8.446, 8.9, 12.999], [1.228, 3.154, 5.26], [1.349, 7.693, 11.265], [7.602, 1.926, 6.894], [0.953, 1.858, 6.22], [1.82, 8.987, 10.39], [5.069, 4.354, 5.703], [9.05, 8.186, 8.818], [7.102, 8.103, 10.442], [6.672, 0.4, 13.204], [2.431, 1.623, 6.83], [10.278, 2.245, 7.275], [9.902, 2.134, 13.274], [9.487, 1.06, 10.336], [3.51, 1.493, 8.022], [5.62, 2.829, 5.383], [5.017, 1.381, 7.488], [6.971, 9.341, 13.524], [6.153, 4.226, 11.165], [8.871, 6.285, 5.724], [3.872, 6.187, 10.788], [0.571, 0.787, 10.015], [7.275, 6.494, 6.066], [6.775, 9.095, 15.104], [9.677, 7.96, 13.524], [2.263, 4.556, 7.32], [8.531, 4.134, 7.65], [5.665, 2.688, 11.181], [10.399, 9.663, 6.587], [6.222, 5.468, 5.311], [3.064, 0.186, 8.831], [2.908, 1.1, 15.464], [7.186, 9.444, 6.647], [7.516, 4.024, 19.993], [4.032, 10.25, 23.931], [4.078, 6.693, 20.29], [9.224, 8.299, 19.853], [9.268, 2.603, 21.93], [7.528, 7.81, 23.886], [7.534, 10.252, 23.934], [5.78, 3.851, 23.514], [5.866, 2.705, 19.736], [7.531, 1.192, 22.409], [0.495, 6.392, 16.619], [7.518, 1.556, 20.318], [4.03, 2.557, 23.881], [0.593, 0.21, 18.437], [4.035, 6.437, 22.408], [9.281, 0.073, 22.12], [9.156, 6.452, 13.775], [4.029, 5.0, 23.939], [0.518, 9.272, 20.029], [2.274, 2.597, 21.928], [0.535, 4.997, 23.943], [9.276, 7.851, 21.928], [5.783, 0.074, 22.116], [5.385, 1.644, 18.111], [0.636, 6.696, 20.292], [7.488, 9.192, 19.872], [2.254, 2.845, 19.826], [4.118, 3.919, 19.962], [7.407, 4.538, 15.438], [5.784, 9.102, 23.506], [5.777, 2.6, 21.926], [4.025, 5.401, 18.609], [7.53, 5.002, 23.943], [9.211, 2.817, 19.799], [0.488, 3.952, 20.086], [0.525, 2.555, 23.884], [9.278, 3.852, 23.518], [5.776, 8.195, 19.806], [5.783, 5.321, 22.124], [4.034, 1.416, 20.301], [7.531, 6.44, 22.414], [5.406, 9.342, 17.914], [4.059, 9.293, 20.084], [2.285, 9.099, 23.506], [0.535, 6.434, 22.411], [9.458, 7.752, 16.615], [0.507, 1.434, 20.242], [2.29, 7.846, 21.922], [7.524, 2.558, 23.886], [4.038, 7.808, 23.879], [9.283, 5.325, 22.131], [2.299, 8.16, 19.815], [4.031, 1.188, 22.406], [0.543, 5.452, 18.674], [8.601, 2.236, 14.313], [7.589, 7.032, 16.687], [9.423, 1.569, 18.218], [0.54, 7.805, 23.878], [9.281, 4.336, 18.225], [2.283, 5.319, 22.121], [9.282, 9.103, 23.511], [7.309, 4.513, 12.217], [7.413, 6.666, 20.234], [0.533, 10.246, 23.937], [7.588, 5.487, 18.573], [3.982, 0.262, 18.58], [9.317, 6.77, 18.527], [2.279, 0.071, 22.117], [0.53, 1.187, 22.411], [2.281, 3.85, 23.514], [9.618, 9.21, 17.92], [5.784, 7.849, 21.922], [5.264, 0.987, 11.959], [3.707, 9.838, 14.298], [4.158, 5.15, 16.408], [5.961, 4.239, 18.069], [5.607, 6.802, 18.217], [10.135, 8.552, 14.95], [0.921, 2.915, 15.737], [2.409, 6.74, 18.388], [0.514, 0.412, 16.384], [8.48, 4.582, 13.787], [2.237, 4.287, 18.33], [8.907, 1.933, 16.304], [6.559, 4.503, 9.59], [5.697, 3.489, 16.073], [2.309, 9.481, 18.202], [2.563, 4.012, 15.855], [5.849, 8.024, 16.508], [3.52, 0.636, 12.694], [2.279, 7.278, 16.039], [0.493, 8.11, 12.562]]}, "structure_after_r2SCAN": {"cell_angstrom": [10.5, 10.5, 29.0], "elements": "O O O O O O Si O O O O Si O Si O O O O O O Si Si O O O Si O O Si Si O O Si O O O Si Si O O O Si O Si O Si O O O O O Si Si Si O O Si Si O Si O Si O Si O O O Si O O O Si O O O Hf O O O Hf Hf Hf O O O Hf Hf O O O O O O O O O O O Hf O O Hf O Hf O Hf O O Hf Hf O O Hf O O Hf Hf Hf O O O O O Hf Hf Hf O O O O O O Hf O O O Hf Hf O O Hf Hf O O Sn Hg O O O O O O O Sn O Hg O Sn O Hg Sn O Hg O", "tags": "10001101011011010100010001101011110100110100101110011000110110110010001012112222121121221212222111111221211221212112211222212111121221121112221211111111111111111111", "positions_angstrom": [[2.533, 2.3, 18.397], [0.661, 9.747, 8.032], [6.392, 0.08, 5.768], [7.056, 6.276, 7.657], [9.491, 1.547, 11.886], [8.758, 5.721, 9.632], [3.548, 4.322, 8.279], [0.81, 1.659, 13.844], [1.014, 5.761, 5.41], [4.233, 8.725, 15.632], [5.793, 8.626, 12.701], [2.032, 4.522, 5.708], [4.574, 7.566, 10.474], [7.786, 9.076, 9.36], [0.21, 8.219, 5.914], [8.836, 2.196, 9.361], [8.786, 9.761, 6.757], [3.44, 5.458, 9.407], [6.623, 9.384, 8.182], [3.448, 2.837, 8.927], [7.683, 5.137, 8.588], [5.621, 8.61, 11.06], [4.848, 4.446, 7.31], [6.923, 8.059, 5.832], [3.56, 4.6, 5.057], [9.815, 6.819, 9.165], [4.797, 5.165, 11.591], [0.083, 6.417, 7.821], [1.558, 10.182, 9.318], [8.781, 2.547, 7.782], [8.494, 10.333, 10.098], [2.547, 6.689, 11.661], [1.536, 1.969, 15.312], [5.274, 10.104, 10.551], [0.452, 0.403, 5.654], [10.137, 3.968, 12.808], [10.4, 6.648, 6.211], [6.131, 1.59, 6.335], [0.362, 6.864, 10.346], [8.43, 8.856, 12.888], [1.228, 3.154, 5.26], [1.333, 7.706, 11.273], [7.602, 1.926, 6.894], [0.953, 1.858, 6.22], [1.812, 9.006, 10.415], [5.069, 4.354, 5.703], [9.024, 8.183, 8.835], [7.055, 8.177, 10.468], [6.852, 0.534, 12.922], [2.431, 1.623, 6.83], [10.278, 2.245, 7.275], [10.031, 2.382, 13.162], [9.505, 1.08, 10.338], [3.51, 1.493, 8.022], [5.62, 2.829, 5.383], [5.017, 1.381, 7.488], [7.029, 9.495, 13.393], [6.128, 4.307, 11.144], [8.871, 6.285, 5.724], [3.829, 6.18, 10.793], [0.58, 0.798, 10.004], [7.275, 6.494, 6.066], [6.904, 9.511, 15.012], [9.676, 8.034, 13.541], [2.263, 4.556, 7.32], [8.531, 4.134, 7.65], [5.78, 2.743, 11.06], [10.399, 9.663, 6.587], [6.222, 5.468, 5.311], [3.064, 0.186, 8.831], [3.135, 1.869, 15.452], [7.186, 9.444, 6.647], [7.771, 4.86, 20.161], [4.278, 11.082, 24.005], [4.298, 7.513, 20.379], [9.455, 9.149, 19.947], [9.515, 3.436, 22.003], [7.775, 8.642, 23.959], [7.781, 11.085, 24.008], [6.026, 4.683, 23.587], [6.133, 3.568, 19.897], [7.777, 2.025, 22.482], [0.669, 7.12, 16.732], [7.725, 2.381, 20.319], [4.276, 3.39, 23.954], [0.841, 0.993, 18.479], [4.281, 7.27, 22.482], [9.528, 0.906, 22.194], [9.185, 6.535, 13.954], [4.275, 5.833, 24.013], [0.766, 10.108, 20.072], [2.521, 3.429, 22.002], [0.781, 5.829, 24.017], [9.523, 8.683, 22.002], [6.03, 0.907, 22.19], [5.542, 2.685, 17.866], [0.894, 7.533, 20.377], [7.717, 10.048, 19.933], [2.472, 3.64, 19.892], [4.34, 4.747, 20.08], [7.314, 4.635, 15.393], [6.03, 9.935, 23.58], [6.024, 3.433, 21.999], [4.204, 6.232, 18.773], [7.776, 5.834, 24.017], [9.474, 3.608, 19.863], [0.73, 4.768, 20.169], [0.771, 3.387, 23.958], [9.525, 4.684, 23.592], [6.025, 9.043, 19.907], [6.029, 6.154, 22.198], [4.402, 2.225, 20.26], [7.778, 7.273, 22.487], [5.7, 10.249, 17.889], [4.306, 10.12, 20.109], [2.532, 9.932, 23.58], [0.782, 7.267, 22.485], [9.623, 8.477, 16.723], [0.747, 2.262, 20.286], [2.537, 8.679, 21.995], [7.77, 3.391, 23.96], [4.285, 8.64, 23.953], [9.529, 6.157, 22.205], [2.53, 8.974, 19.909], [4.278, 2.021, 22.48], [0.782, 6.267, 18.795], [8.77, 2.566, 14.301], [7.771, 7.675, 16.859], [9.709, 2.357, 18.248], [0.786, 8.638, 23.952], [9.497, 5.127, 18.332], [2.529, 6.151, 22.195], [9.529, 9.936, 23.585], [7.232, 4.663, 12.247], [7.631, 7.535, 20.313], [0.779, 11.078, 24.011], [7.885, 6.32, 18.751], [4.191, 1.022, 18.573], [9.568, 7.572, 18.663], [2.526, 0.903, 22.191], [0.777, 2.019, 22.484], [2.527, 4.683, 23.588], [9.834, 9.991, 17.966], [6.03, 8.682, 21.995], [5.318, 1.078, 11.82], [3.845, 10.369, 14.372], [4.396, 5.483, 16.414], [6.222, 5.13, 18.255], [5.691, 7.666, 18.286], [10.072, 8.874, 14.869], [1.005, 3.53, 15.587], [2.616, 7.537, 18.482], [0.794, 1.029, 16.403], [8.505, 4.7, 13.695], [2.471, 5.079, 18.394], [9.15, 2.442, 16.315], [6.52, 4.611, 9.59], [5.869, 4.141, 16.552], [2.591, 10.282, 18.262], [2.646, 4.582, 15.88], [6.043, 8.769, 16.606], [3.626, 1.067, 12.752], [2.412, 7.965, 16.113], [0.507, 8.095, 12.605]]}, "run_times": ["melt and quench of 2 cells with the learned potential PET-MAD, 64 runs (164 atoms): 2,399 to 5,592 s each on 4 vCPUs (AMD EPYC, Intel Xeon).", "r²SCAN relaxation, 123 runs (164 atoms): 128 to 1,615 s each on 16 vCPUs (AMD EPYC, Intel Xeon).", "HSE06 single point, 4 runs (164 atoms): 412 to 1,012 s each on 16 vCPUs (AMD EPYC, Intel Xeon)."]}